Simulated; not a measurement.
{"formula": "Ca3Ni2Zn3", "space_group": "Pnma", "property": "relaxed structure and formation energy", "method": {"name": "r²SCAN", "program": "dft", "known_error": "On alloys and other crystals with few anions or none in our tests, it missed measured formation enthalpies by 0.05 eV per atom and volumes by 1.5% on average. Its competing phases and elements may have used any of our builds. Put on one zero, their energies agreed within 0.13 meV per atom in nine of ten, but about one magnetic run in fifty ended in another state."}, "notes": ["A learned potential took the relaxation's first steps, and DFT finished it. No distortion of lower symmetry was looked for, except any that an order of spins or orbitals brings, so the crystal may be unstable against one.", "The hull is built from a list of measured and predicted phases of these elements, in the same method. Most of those were relaxed by a learned potential and then loosely by DFT, which in a few left the potential's cell as it was.", "In our tests the cohesive energies of 22 transition metals missed by 0.4 eV per atom on average, and a compound carries its elements' errors in proportion.", "The states at the Fermi level are averaged over about 0.1 eV.", "A label such as Ca1 counts that element's sites, in the structure's order.", "The formation energy is relative to fcc Ca, ferromagnetic fcc Ni and hcp Zn.", "Our list of phases has no other structure of this formula, so none was compared."], "structure": {"cell": {"a": 7.743, "b": 14.821, "c": 5.659}, "sites": [["Ca", "4c", 0.1839, 0.25, 0.1188], ["Ca", "8d", 0.0404, 0.1067, 0.6166], ["Ni", "8d", 0.1205, 0.6019, 0.8866], ["Zn", "4c", 0.3377, 0.25, 0.5823], ["Zn", "8d", 0.1699, 0.0377, 0.1111]], "relaxed_in": "r²SCAN", "before_relaxation": {"source": "a calculated one from the Alexandria database", "space_group": "Pnma", "cell": {"a": 7.783, "b": 15.03, "c": 5.708}, "sites": [["Ca", "4c", 0.1804, 0.25, 0.1221], ["Ca", "8d", 0.0385, 0.1072, 0.6159], ["Ni", "8d", 0.1211, 0.6042, 0.8852], ["Zn", "4c", 0.3337, 0.25, 0.5901], ["Zn", "8d", 0.1706, 0.0373, 0.1078]]}}, "values": {"formation_energy_eV_per_atom": -0.244, "energy_above_hull_meV_per_atom": 2, "cohesive_energy_eV_per_atom": 2.74, "band_gap_eV": 0.0, "states_at_fermi_level_per_eV_per_atom": 0.47, "unenhanced_sommerfeld_coefficient_mJ_per_K2_per_mol_of_atoms": 1.1, "density_g_per_cm3": 4.44, "volume_Å3_per_atom": 20.29, "magnetic_order": "none", "dimensions_of_bonding": 3, "is_polar": false, "nearest_neighbours_Å": {"Ni–Zn": 2.44, "Ca–Zn": 2.88, "Ca–Ni": 2.93}, "neighbours": {"Ca1": "5 Zn at 2.88 to 3.26 Å, 4 Ni (2 at 3.07 and 2 at 3.22 Å) and 6 Ca (2 at 3.70, 2 at 3.72 and 2 at 3.73 Å)", "Ca2": "3 Ni (1 at 2.93, 1 at 3.08 and 1 at 3.11 Å), 7 Zn at 3.10 to 3.31 Å and 4 Ca at 3.48 to 3.73 Å [1 more Ni at 3.50 Å]", "Ni": "4 Zn (2 at 2.44, 1 at 2.46 and 1 at 2.48 Å) and 5 Ca at 2.93 to 3.22 Å", "Zn1": "2 Ni at 2.48 Å (125° apart) and 7 Ca at 2.88 to 3.26 Å", "Zn2": "3 Ni (2 at 2.44 and 1 at 2.46 Å), 6 Ca at 3.10 to 3.31 Å and 3 Zn (1 at 3.12 and 2 at 3.29 Å)"}, "shortest_distances_of_other_pairs_Å": {"Ni–Ni": 3.78}, "lowest_mixture_of_other_formulas": [{"formula": "Ca2Ni2Zn3", "space_group": "C2/m", "share_of_atoms": 0.547, "formation_energy_eV_per_atom": -0.274, "structure_is_from": "OQMD"}, {"formula": "Ca3NiZn2", "space_group": "Pnma", "share_of_atoms": 0.375, "formation_energy_eV_per_atom": -0.213, "structure_is_from": "Alexandria"}, {"formula": "Ca2Ni2Zn", "space_group": "Immm", "share_of_atoms": 0.078, "formation_energy_eV_per_atom": -0.2, "structure_is_from": "OQMD"}], "energy_above_that_mixture_meV_per_atom": 2}, "notes_on_the_results": {"notes": ["The relaxed crystal is itself among the listed phases, one from Alexandria.", "No lower state came from starting with parallel or opposed spins."]}, "run_times": {"relaxation_and_ground_state": ["The learned potential PET-OMat, first guess at the structure, which DFT may not use (32 atoms): 13 s on 4 vCPUs (AMD EPYC).", "r²SCAN single point, 13 runs: from 15 s (32 atoms, 60 k-points, light settings) to 2.2 min (64 atoms, 32 k-points, spin-polarised, light settings) on 16 vCPUs (Intel Xeon), summing to 12 min.", "r²SCAN relaxation (32 atoms, 60 k-points, 5 steps): 38 s on 16 vCPUs (Intel Xeon).", "r²SCAN single point with band energies (32 atoms, 105 k-points, bands at 100 k-points): 2.1 min on 16 vCPUs (Intel Xeon).", "Together these used 3.9 vCPU-hours."]}}